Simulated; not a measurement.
{"formula": "Fe4OF7", "space_group": "Cc", "property": "magnetic ground state among collinear orders", "method": {"name": "r²SCAN+U (U = 2.5 eV on Fe)", "program": "dft", "known_error": "On oxides and halides with a U in our tests, it told rightly whether a magnet has a net moment or is an antiferromagnet in 158 of 184, missed measured ordered moments by 0.3 μB on average, and gave an order to 10 of 11 that really have none. Its competing phases and elements may have used any of our builds. Put on one zero, their energies agreed within 0.13 meV per atom in nine of ten, but about one magnetic run in fifty ended in another state."}, "notes": ["The moments are spins alone, and a site's is that within a sphere whose radius is about 0.4 of its atom's shortest bond.", "A label such as Fe1 counts that element's sites, in the structure's order.", "In our tests on five chlorides and bromides, the gap in r²SCAN with a U was up to 1.5 eV too narrow. We have tested no fluoride, whose gap may be several eV too narrow."], "caution": "Some of these results are doubtful; see the notes after them.", "structure": {"cell": {"a": 6.482, "b": 18.831, "c": 5.706, "beta": 124.64}, "sites": [["Fe", "4a", 0, 0.0658, 0], ["Fe", "4a", 0.008, 0.1847, 0.5537], ["Fe", "4a", 0.4809, 0.0674, 0.0155], ["Fe", "4a", 0.4859, 0.1875, 0.5207], ["O", "4a", 0.1335, 0.1111, 0.8376], ["F", "4a", 0.1399, 0.1326, 0.3282], ["F", "4a", 0.1424, 0.3618, 0.8229], ["F", "4a", 0.1569, 0.3911, 0.3194], ["F", "4a", 0.33, 0.2605, 0.2207], ["F", "4a", 0.3295, 0.0126, 0.2346], ["F", "4a", 0.3481, 0.4858, 0.7118], ["F", "4a", 0.3613, 0.2382, 0.7465]], "relaxed_in": "r²SCAN+U (U = 2.5 eV on Fe)", "starting_structure": "a calculated one from the Alexandria database"}, "values": {"magnetic_order": "antiferromagnetic", "kind_of_order_is_decided_in_this_method": true, "net_moment_μB_per_formula_unit": 0.0, "site_moments_μB": {"Fe1": [3.8, -3.8], "Fe2": [3.33, -3.33], "Fe3": [3.4, -3.4], "Fe4": [3.42, -3.42], "O": [0.2, -0.2], "F2": [0.08, -0.08], "F6": [0.07, -0.07]}, "list_of_orders": [{"order": "the ground state's order (spins opposed in all of the Fe1–Fe3 pairs at 3.05 Å, none of the Fe2–Fe4 pairs at 3.21 Å, all of the Fe1–Fe2 pairs at 3.46 Å, all of the Fe2–Fe4 pairs at 3.67 Å, all of the Fe4–Fe4 pairs at 3.72 Å and all of the Fe1–Fe3 pairs at 3.78 Å)", "energy_meV_per_magnetic_atom": -67}, {"order": "spins opposed in all of the Fe1–Fe3 pairs at 3.05 Å, none of the Fe2–Fe4 pairs at 3.21 Å, all of the Fe1–Fe2 pairs at 3.46 Å, all of the Fe2–Fe4 pairs at 3.67 Å, all of the Fe4–Fe4 pairs at 3.72 Å and none of the Fe1–Fe3 pairs at 3.78 Å", "energy_meV_per_magnetic_atom": -64}, {"order": "spins opposed in none of the Fe1–Fe3 pairs at 3.05 Å, none of the Fe2–Fe4 pairs at 3.21 Å, all of the Fe1–Fe2 pairs at 3.46 Å, all of the Fe2–Fe4 pairs at 3.67 Å, all of the Fe4–Fe4 pairs at 3.72 Å and all of the Fe1–Fe3 pairs at 3.78 Å", "energy_meV_per_magnetic_atom": -64}, {"order": "parallel spins", "energy_meV_per_magnetic_atom": 0}]}, "ground_state": {"method": "r²SCAN+U", "program": "dft", "energy_above_hull_meV_per_atom": 38}, "notes_on_the_results": {"notes": ["By their coarse meshes of k-points, the list's energies can be several meV off.", "Another structure of this formula, one from the Materials Project in space group Cm, lies 7 meV per atom below the crystal.", "Spins are opposed in all of the Fe1–Fe3 pairs at 3.07 Å and in none of the Fe2–Fe4 pairs at 3.21 Å.", "This is the lowest state found from 82 collinear starts. The list's distances and energies, per Fe, are from rougher runs with fewer k-points, on the structure relaxed from parallel spins. With the two compared states relaxed and with the full k-points, this state lies 71 meV per Fe below parallel spins. The list leaves out further states, from −63 up.", "The electrons with a U may settle in several states, and this is the lowest that a search found in this cell."]}}